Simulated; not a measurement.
{"material": "amorphous SiO₂/largely crystalline HfO₂ with an oxide layer of 50% Eu and 50% Zr", "family": "dipole layers between amorphous silica and largely crystalline hafnia", "design": {"dopant": "Zr", "codopant": "Eu", "share": 50}, "added_cations_1e14_per_cm2": {"Eu": 3.63, "Zr": 3.63}, "method": "Learned potentials made this structure. NEP89 quenched the two films, and PET-MAD relaxed them, and then, with every mass set to 25 u, melted the middle of the stack at 5000 K, held it at 3200 K for 4.5 ps, cooled it to 1400 K in 9 ps and then to 100 K, and relaxed it. r²SCAN in VASP at 420 eV (PAW, Γ point, dipole correction) then relaxed it for up to 12 steps, towards 0.12 eV/Å. Atoms tagged 0 stayed where the potentials put them, and those tagged 2 moved as one body. A threshold shift is the vacuum step of a blank, which is the same stack with a layer of HfO₂, less this stack's. The learned potential is poor for open 4f shells, so it melted Y in place of Eu, and only the DFT relaxation tells the two apart. There Eu is trivalent, with its 4f electrons held in the core, so their levels are left out of the gap. Our DFT code has no PAW file of Eu, Gd or Yb with 4f in the core, so VASP calculated these cells. The undoped ones are our DFT code's.", "check_against_measurements": "This method missed its check: for six elements, differences between mean shifts were 0.32 V off, where 0.25 was allowed and predicting no change gives 0.44. That supports a large change's direction, and not its size. The other quantities are unchecked. No measured shift was compared for Eu. No measured shift was compared for Zr.", "limits": "There is no silicon channel, gate metal or fixed charge, and the layer was put at the interface by hand. The potentials have no explicit long-range electrostatics. PET-MAD's energies favour large dipoles more than r²SCAN's do, so it probably exaggerates differences between layers. The slab's free faces can set its gap. The melt's height is fixed by an assumed volume for each oxide, which the added thickness mostly repeats.", "note": "This is one small glass. Its step scatters from glass to glass by 0.6 to 1.2 V, depending on the layer, so only the mean of many is a prediction. A state's shares are of its weight inside VASP's PAW spheres, and another division would give other shares.", "zero_of_the_shifts": "The blank only adds HfO₂ to HfO₂, which should shift nothing, yet its vacuum step lies 0.26 ± 0.05 V from that of the stack with no layer, for an unknown cause. So the zero of these shifts is unsure by about that much, and those from the blank were mostly more negative than the measured ones.", "threshold_shift_of_all_cells_V": {"mean": -0.274, "standard_error": 0.07, "cells": 127, "mean_from_the_stack_with_no_layer": -0.013}, "r2SCAN": {"vacuum_step_hafnia_less_silica_eV": -0.416, "slab_gap_eV": 3.794, "highest_filled_state_shares": {"Si": 0.0, "O": 0.95, "Hf": 0.05, "Zr": 0.0, "Eu": 0.0}, "lowest_empty_state_shares": {"Si": 0.0, "O": 0.17, "Hf": 0.5, "Zr": 0.12, "Eu": 0.21}, "threshold_shift_V": -0.436, "largest_force_left_eV_per_angstrom": 0.102, "dopants": {"Eu": {"effective_coordination_number": 5.72, "oxygen_bond_angstrom": 2.337, "share_of_its_oxygens_on_Si": 0.35, "share_of_its_oxygens_on_Hf": 0.7}, "Zr": {"effective_coordination_number": 5.27, "oxygen_bond_angstrom": 2.089, "share_of_its_oxygens_on_Si": 0.18, "share_of_its_oxygens_on_Hf": 0.77}}, "Si_O_Si_bridges": 44, "oxygens_on_one_Si": 8, "O_O_bonds": 0}, "structure_from_the_learned_potentials": {"cell_angstrom": [10.5, 10.5, 29.0], "elements": "Si O Si O O O O O O Si O O O O Si Si O Si O Si O O O O Si O Si Si O O Si O O Si Si Si O O O Si O Si O O O Si Si Si Si O O O O O O O O O O O Si Si O O Si O O Si O O O O O O O Hf Hf O O Hf O O O Hf O O Hf O Hf O O Hf O Hf O O Hf Hf O O Hf O O Hf O O O O Hf Hf Hf O O O O O Hf O Hf O O O O O O O O Hf Hf O O O Hf Hf Hf O O O O O O Hf Hf O O O O Zr O Zr O Eu Eu O O O O Zr O O Eu Zr O O O Eu", "tags": "0001010000110101000111100111100111110110010100100001100100011101111000111121211111212121212121111122121121212222111221222221121112212212122212221111111111111111111111", "positions_angstrom": [[9.522, 5.212, 6.36], [1.116, 10.161, 7.571], [8.882, 2.516, 6.353], [0.588, 0.02, 11.597], [2.77, 6.05, 5.528], [7.699, 2.362, 13.148], [8.828, 3.955, 5.576], [6.67, 3.954, 8.926], [2.35, 8.626, 5.646], [1.227, 9.735, 5.981], [10.374, 8.319, 12.86], [8.605, 5.557, 12.363], [7.623, 1.512, 6.086], [4.162, 8.145, 10.073], [9.323, 7.994, 6.3], [3.505, 4.472, 9.073], [2.025, 3.406, 5.265], [4.542, 7.228, 8.811], [2.175, 1.933, 7.316], [1.765, 0.98, 10.83], [8.468, 0.942, 10.754], [0.857, 1.751, 9.655], [0.074, 2.354, 13.164], [5.944, 7.46, 7.992], [6.15, 8.318, 6.612], [10.376, 2.954, 15.868], [7.021, 5.844, 12.543], [10.048, 7.913, 9.413], [2.617, 0.207, 9.622], [8.635, 5.38, 7.728], [1.447, 2.0, 5.859], [6.702, 9.481, 10.294], [6.062, 2.259, 10.926], [6.483, 8.663, 11.688], [9.571, 5.414, 11.065], [2.155, 5.177, 11.733], [1.71, 0.561, 5.138], [4.23, 3.063, 9.307], [3.133, 6.51, 11.916], [3.375, 7.465, 6.096], [9.518, 6.581, 5.518], [6.282, 2.802, 12.442], [7.717, 8.217, 6.192], [4.537, 5.697, 9.3], [3.365, 7.484, 7.721], [2.111, 4.739, 6.242], [0.856, 8.885, 11.752], [8.258, 4.146, 8.703], [6.875, 0.624, 7.252], [3.033, 4.495, 7.537], [9.944, 7.774, 7.806], [1.213, 5.198, 15.536], [0.55, 5.446, 11.687], [5.924, 9.937, 6.705], [8.842, 2.826, 7.951], [9.262, 9.188, 9.939], [4.935, 7.755, 5.641], [0.576, 4.932, 6.74], [10.242, 9.147, 5.612], [0.941, 8.122, 10.284], [8.082, 10.243, 9.755], [5.774, 2.669, 9.37], [5.98, 1.523, 8.245], [9.338, 6.642, 10.067], [3.652, 8.002, 11.59], [9.022, 4.182, 10.156], [6.582, 7.027, 11.493], [1.67, 0.915, 8.468], [10.326, 1.927, 5.982], [8.086, 10.448, 8.098], [2.403, 4.584, 10.242], [2.475, 8.98, 12.182], [7.231, 8.057, 16.048], [9.546, 6.976, 16.956], [1.449, 4.629, 23.858], [4.811, 8.97, 16.983], [8.454, 6.074, 22.327], [2.806, 3.328, 16.149], [4.746, 0.714, 20.162], [9.91, 4.956, 16.432], [2.432, 4.255, 13.015], [6.931, 6.532, 14.005], [6.697, 2.238, 21.852], [9.938, 3.985, 20.089], [1.442, 2.185, 23.795], [5.421, 3.362, 19.614], [3.198, 3.481, 23.434], [7.917, 4.646, 15.904], [6.699, 3.488, 23.438], [1.37, 8.758, 19.451], [4.952, 9.879, 23.854], [3.281, 6.754, 19.568], [10.196, 7.481, 21.836], [10.22, 10.196, 19.661], [8.524, 0.631, 20.159], [9.26, 0.058, 14.547], [3.488, 1.395, 16.559], [3.272, 3.135, 19.806], [6.702, 10.208, 22.041], [8.455, 9.886, 23.852], [6.721, 4.875, 19.738], [3.202, 4.952, 22.042], [4.126, 8.454, 19.012], [7.767, 7.965, 17.984], [10.199, 10.207, 22.03], [8.603, 5.676, 20.254], [3.197, 2.231, 21.846], [6.822, 6.188, 18.068], [4.952, 0.822, 22.332], [10.202, 8.734, 23.42], [1.45, 0.819, 22.319], [10.191, 2.235, 21.84], [5.026, 6.003, 20.257], [1.404, 0.667, 20.275], [9.271, 8.436, 19.189], [8.45, 2.193, 23.804], [4.952, 6.07, 22.331], [5.085, 4.607, 15.842], [3.204, 8.733, 23.424], [6.712, 7.486, 21.845], [3.206, 7.479, 21.842], [3.204, 10.204, 22.034], [4.946, 4.631, 23.862], [1.36, 3.492, 20.119], [10.337, 0.252, 17.761], [1.452, 7.438, 23.79], [2.91, 1.756, 18.49], [9.594, 1.163, 16.229], [6.396, 6.07, 15.935], [8.462, 7.442, 23.802], [6.701, 4.958, 22.048], [5.302, 1.904, 17.061], [8.45, 0.826, 22.326], [1.451, 6.065, 22.323], [3.119, 5.29, 16.613], [4.945, 2.188, 23.808], [8.116, 3.31, 19.414], [4.957, 7.438, 23.8], [8.451, 4.636, 23.859], [10.201, 4.952, 22.038], [2.4, 1.292, 14.746], [6.707, 8.736, 23.43], [10.198, 3.482, 23.43], [1.453, 9.879, 23.845], [6.194, 4.452, 12.428], [5.258, 2.168, 13.542], [10.369, 4.865, 18.314], [0.37, 7.099, 18.758], [2.744, 1.519, 11.932], [1.533, 3.146, 14.425], [1.418, 6.164, 20.235], [3.886, 0.386, 13.385], [6.48, 2.808, 15.54], [2.102, 6.808, 17.726], [6.461, 9.472, 18.095], [3.14, 10.053, 17.428], [4.925, 8.808, 12.335], [9.23, 1.09, 12.647], [4.534, 7.05, 16.385], [3.4, 4.837, 18.543], [8.674, 8.37, 14.254], [3.069, 10.249, 19.467], [7.876, 1.674, 16.837], [4.625, 10.268, 15.429], [7.494, 9.284, 12.772], [6.668, 1.484, 19.083]]}, "structure_after_r2SCAN": {"cell_angstrom": [10.5, 10.5, 29.0], "elements": "Si O Si O O O O O O Si O O O O Si Si O Si O Si O O O O Si O Si Si O O Si O O Si Si Si O O O Si O Si O O O Si Si Si Si O O O O O O O O O O O Si Si O O Si O O Si O O O O O O O Hf Hf O O Hf O O O Hf O O Hf O Hf O O Hf O Hf O O Hf Hf O O Hf O O Hf O O O O Hf Hf Hf O O O O O Hf O Hf O O O O O O O O Hf Hf O O O Hf Hf Hf O O O O O O Hf Hf O O O O Zr O Zr O Eu Eu O O O O Zr O O Eu Zr O O O Eu", "tags": "0001010000110101000111100111100111110110010100100001100100011101111000111121211111212121212121111122121121212222111221222221121112212212122212221111111111111111111111", "positions_angstrom": [[9.522, 5.212, 6.36], [1.116, 10.161, 7.571], [8.882, 2.516, 6.353], [0.539, 0.049, 11.55], [2.77, 6.05, 5.528], [7.64, 2.38, 13.043], [8.828, 3.955, 5.576], [6.67, 3.954, 8.926], [2.35, 8.626, 5.646], [1.227, 9.735, 5.981], [10.475, 8.273, 12.784], [8.628, 5.614, 12.325], [7.623, 1.512, 6.086], [4.158, 8.187, 10.029], [9.323, 7.994, 6.3], [3.499, 4.493, 9.065], [2.025, 3.406, 5.265], [4.542, 7.228, 8.811], [2.175, 1.933, 7.316], [1.644, 1.098, 10.814], [8.47, 0.966, 10.651], [0.757, 1.758, 9.571], [-0.011, 2.42, 12.942], [5.944, 7.46, 7.992], [6.15, 8.318, 6.612], [10.359, 3.071, 15.594], [7.031, 5.903, 12.382], [10.062, 7.917, 9.405], [2.609, 0.311, 9.676], [8.635, 5.38, 7.728], [1.447, 2.0, 5.859], [6.622, 9.568, 10.246], [6.037, 2.206, 10.857], [6.515, 8.692, 11.623], [9.628, 5.366, 11.071], [2.194, 5.207, 11.705], [1.71, 0.561, 5.138], [4.212, 3.081, 9.298], [3.087, 6.591, 11.868], [3.375, 7.465, 6.096], [9.518, 6.581, 5.518], [6.252, 2.864, 12.314], [7.717, 8.217, 6.192], [4.544, 5.703, 9.306], [3.365, 7.484, 7.721], [2.111, 4.739, 6.242], [0.893, 8.935, 11.688], [8.258, 4.146, 8.703], [6.875, 0.624, 7.252], [3.033, 4.495, 7.537], [9.944, 7.774, 7.806], [1.208, 5.263, 15.176], [0.573, 5.339, 11.766], [5.924, 9.937, 6.705], [8.842, 2.826, 7.951], [9.137, 9.08, 9.972], [4.935, 7.755, 5.641], [0.576, 4.932, 6.74], [10.242, 9.147, 5.612], [0.972, 8.237, 10.193], [8.051, 10.228, 9.733], [5.754, 2.677, 9.334], [5.98, 1.523, 8.245], [9.529, 6.562, 10.027], [3.667, 8.051, 11.548], [9.01, 4.16, 10.164], [6.65, 7.076, 11.298], [1.67, 0.915, 8.468], [10.326, 1.927, 5.982], [8.086, 10.448, 8.098], [2.363, 4.656, 10.185], [2.514, 9.082, 12.09], [7.016, 8.165, 15.867], [9.481, 7.132, 16.434], [1.455, 4.717, 23.464], [4.876, 9.035, 16.673], [8.46, 6.162, 21.933], [2.779, 3.377, 15.875], [4.781, 0.731, 19.832], [9.89, 5.072, 16.037], [2.632, 4.298, 12.931], [6.841, 6.619, 13.806], [6.704, 2.326, 21.458], [9.943, 4.132, 19.701], [1.449, 2.274, 23.401], [5.385, 3.466, 19.29], [3.204, 3.569, 23.04], [7.895, 4.765, 15.608], [6.705, 3.576, 23.044], [1.421, 8.8, 19.115], [4.958, 9.968, 23.46], [3.278, 6.841, 19.186], [10.202, 7.569, 21.442], [10.264, 10.245, 19.353], [8.587, 0.686, 19.808], [9.315, 0.072, 14.4], [3.505, 1.475, 16.321], [3.258, 3.287, 19.452], [6.708, 10.296, 21.647], [8.461, 9.974, 23.458], [6.708, 4.937, 19.423], [3.208, 5.04, 21.648], [4.161, 8.502, 18.643], [7.7, 8.041, 17.751], [10.205, 10.295, 21.636], [8.586, 5.821, 19.874], [3.203, 2.319, 21.452], [6.782, 6.248, 17.778], [4.958, 0.911, 21.938], [10.208, 8.823, 23.026], [1.456, 0.908, 21.925], [10.197, 2.323, 21.446], [5.008, 6.077, 19.887], [1.425, 0.729, 19.915], [9.319, 8.538, 18.742], [8.456, 2.281, 23.41], [4.958, 6.159, 21.937], [5.04, 4.682, 15.556], [3.21, 8.822, 23.03], [6.718, 7.574, 21.451], [3.212, 7.568, 21.448], [3.21, 10.292, 21.64], [4.952, 4.72, 23.468], [1.324, 3.574, 19.666], [10.468, 0.368, 17.486], [1.458, 7.526, 23.396], [2.951, 1.834, 18.22], [9.676, 1.255, 15.998], [6.316, 6.144, 15.708], [8.468, 7.53, 23.408], [6.707, 5.047, 21.654], [5.316, 1.972, 16.824], [8.456, 0.915, 21.932], [1.457, 6.154, 21.929], [3.082, 5.366, 16.236], [4.951, 2.277, 23.414], [8.137, 3.426, 19.085], [4.963, 7.527, 23.406], [8.458, 4.724, 23.465], [10.207, 5.041, 21.644], [2.331, 1.265, 14.584], [6.713, 8.824, 23.036], [10.204, 3.57, 23.036], [1.459, 9.968, 23.451], [6.23, 4.505, 12.198], [5.173, 2.308, 13.385], [10.304, 5.051, 17.92], [0.393, 7.197, 18.355], [2.538, 1.758, 11.917], [1.546, 3.135, 14.164], [1.409, 6.231, 19.843], [3.89, 0.447, 13.177], [6.536, 2.873, 15.309], [2.091, 6.899, 17.33], [6.476, 9.566, 17.889], [3.197, 10.127, 17.114], [4.965, 8.775, 12.297], [9.171, 1.092, 12.546], [4.475, 7.133, 16.058], [3.374, 4.942, 18.174], [8.774, 8.339, 14.238], [3.108, 10.312, 19.152], [7.949, 1.688, 16.609], [4.697, 10.384, 15.169], [7.557, 9.32, 12.665], [6.691, 1.523, 18.78]]}, "run_times": ["melt and quench of 2 cells with the learned potential PET-MAD, 64 runs (166 atoms): 3,130 to 5,239 s each on 4 vCPUs (AMD EPYC, Intel Xeon).", "r²SCAN relaxation in VASP, 128 runs (166 atoms): 823 to 12,157 s each on 16 vCPUs (AMD EPYC, Intel Xeon).", "HSE06 single point in VASP, 4 runs (166 atoms): 1,653 to 2,322 s each on 16 vCPUs (AMD EPYC, Intel Xeon)."]}